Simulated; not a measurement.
{"formula": "ErPdBi", "space_group": "F-43m", "property": "the elastic constants, and the bulk, shear and Young's moduli", "method": {"name": "small strains, starting from the crystal as relaxed in LAK", "program": "VASP 6.6.1", "run_in": "LAK", "as_run": ["VASP strained the relaxed crystal, in LAK."], "in_general": "The cell is strained slightly along each independent direction, its atoms are relaxed, and the elastic constants are read from the stresses, in the ground state's own method and magnetic order. The moduli are Hill's means for a dense polycrystal at 0 K. They say how a perfect crystal gives at first, and nothing of when it yields or breaks. Our DFT code, VASP or ABINIT gives the forces and stresses, and our own scripts fit the constants to them. Outside our DFT code they also relax the atoms, and they correct VASP's stress for its cutoff.", "caveats": ["Our PAW files hold the 4f electrons of Er in the core, as those of a trivalent ion, so its 4f moments and levels are left out unless a method treats that shell by name."]}, "notes": ["VASP strained the relaxed crystal, in LAK."], "values": {"bulk_modulus_in_GPa": 76, "shear_modulus_in_GPa": 36, "Young's_modulus_in_GPa": 94}, "structure": {"cell": {"a": 6.774}, "sites": [["Er", "4a", 0, 0, 0], ["Pd", "4c", 0.25, 0.25, 0.25], ["Bi", "4b", 0.5, 0.5, 0.5]], "relaxed_in": "LAK", "starting_structure": "a calculated one from the Materials Project"}, "notes_on_the_results": {"notes": ["Elastic constants in GPa (atoms relaxed under strains of about 2%): C₁₁ = 117, C₁₂ = 55.1, C₄₄ = 40.5.", "A polycrystal, by Hill's mean: bulk modulus 75.6 GPa, shear modulus 36.3 GPa, Young's modulus 93.8 GPa, Poisson's ratio 0.29."]}, "run_times": {"this_calculation": ["The learned potential PET-OMat, finite-difference Hessian to precondition DFT's relaxation, 2 runs (3 atoms): 13 s each on 4 vCPUs (AMD EPYC).", "VASP, LAK relaxation in a fixed cell for the elastic constants, 2 runs (3 atoms, 16×16×16 k-mesh, 3 steps): 11 to 15 min each on 16 vCPUs.", "Together these used 7.1 vCPU-hours."]}}